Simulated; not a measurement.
{"formula": "SrCaW2O8", "space_group": "I-4m2", "property": "orbital make-up of the electronic states", "method": {"name": "r²SCAN, with Löwdin's projections of the states", "program": "our DFT code", "known_error": "In our tests on 61 crystals, our DFT code and VASP agreed within 0.05 eV on a centre and 1 point on a share nine times in ten, but another choice of orbitals often changes a share by 10 to 60% of itself, and typically moves a centre by 0.1 eV, or by 0.3 for an early metal's d and 0.7 for a metal's p."}, "notes": ["Our DFT code projects the states on free atoms' orbitals, made orthogonal by Löwdin's method, and our own script averages over energy, so counts and shares are approximate.", "A shell's centre is the mean energy of the middle 80% of its filled states, over all its element's atoms, and its marks are the means around their 10% and 90% points. Its count includes its share of the bonds, so a formally empty shell has one too.", "What a shell has below the lowest energy that is counted, as in the 2s bands of N, O and F, is left out, so its count can be short.", "Energies are from the valence-band top, and states are counted down to −12 eV. A shell may have gaps between its marks, so its centre is a mean and needn't be a level. Weight in a distant band can pull a mark far out, and the centre too.", "The shares of the highest filled and the lowest empty state are means over any states that are degenerate with them. Those within 0.3 eV can differ, since a flatter band nearby can outweigh that state.", "The rest of the states lies in shells that aren't named, such as most elements' outer s, or in no orbital, as between the atoms. Most metals' empty p shells aren't projected on, so their neighbours' counts and shares take in part of that weight.", "The empty d shells of Sr and Ca are projected on for the shares, and not for the counts.", "The d shells of Sr and Ca are wide enough to take in part of the neighbours' states, so their weight in the filled states can be too high.", "These states are calculated without spin–orbit coupling, which would split W 5d.", "The remaining notes are on the crystal's structure and ground state.", "In a wide-gap oxide of Ti, V, Nb, Ta, Mo or W, the gap in r²SCAN is typically 0 to 15% below the measured edge of absorption, by our tests."], "structure": {"cell": {"a": 7.539, "c": 6.753}, "sites": [["Sr", "2a", 0, 0, 0], ["Ca", "2c", 0, 0.5, 0.25], ["W", "2b", 0, 0, 0.5], ["W", "2d", 0, 0.5, 0.75], ["O", "8i", 0.1882, 0, 0.6594], ["O", "8i", 0.3168, 0, 0.0849]], "relaxed_in": "r²SCAN", "starting_structure": "a calculated one from the Alexandria database"}, "values": {"filled_shells": {"W 5d": {"electrons_per_atom": 3.2, "centre_eV": -3.21, "lower_mark_eV": -3.7, "upper_mark_eV": -2.5}, "O 2p": {"electrons_per_atom": 4.9, "centre_eV": -1.63, "lower_mark_eV": -3.5, "upper_mark_eV": -0.3}}, "shares_within_0.3_eV_of_the_valence_band_top_percent": {"O 2p": 98, "the rest": 1}, "shares_within_0.3_eV_of_the_conduction_band_bottom_percent": {"W 5d": 55, "O 2p": 21, "Sr 4d": 11, "Ca 3d": 10, "the rest": 3}, "shares_of_the_highest_filled_state_percent": {"O 2p": 99, "the rest": 1}, "shares_of_the_lowest_empty_state_percent": {"W 5d": 55, "O 2p": 17, "Sr 4d": 13, "Ca 3d": 12, "the rest": 2}}, "ground_state": {"method": "r²SCAN", "program": "our DFT code", "energy_above_hull_meV_per_atom": 63, "magnetic_order": "none"}, "run_times": {"this_property": ["Our DFT code, r²SCAN single point with density of states, 2 runs (12 atoms, 5×5×5 k-mesh, 11×11×11 k-mesh for the density of states): 18 to 19 s each on 16 vCPUs (AMD EPYC).", "Of these, the runs added for the analysis of the shells (methods run: r²SCAN) used 5.1 vCPU-minutes.", "Of these, the runs added for the analysis of the band edges (methods run: r²SCAN) used 4.8 vCPU-minutes.", "A calculation may also rest on runs that weren't added for it."]}}